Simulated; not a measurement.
{"formula": "Ba2NH", "space_group": "R-3m", "property": "point defect", "of": {"defect": "K on Ba's site"}, "method": {"name": "HSE06 supercell at one k-point, with the atoms held where r²SCAN left them after a search in PBEsol, and corrected for its size", "program": "VASP 6.6.1, with our DFT code for the band gap and the permittivities, and pydefect 0.10.1 for the correction"}, "notes": ["Charges from +3 to −1 were calculated, in a supercell of 48 atoms whose images lie 10.8 Å apart. There, at one mean-value k-point, away from Γ, VASP relaxed 20 defect structures with PBEsol, and then, with r²SCAN, the best at each charge that the defect held. A relaxation stops, often at its first step in the second functional, once it is predicted to gain under 4 meV more in the first or 8 meV in the second, and that gain is counted. One that runs out of steps may have up to 50 meV left. The size correction (after Kumagai and Oba) uses a static permittivity of 15 to 105 by axis.", "Each charge's spin was chosen at a k-point that splits degenerate levels, and in PBEsol unless another came close there, so a higher one may be the true one. Only the nearest neighbours are listed, so longer bonds may be left out.", "The remaining notes are on the crystal's structure and ground state.", "A real form can lie above another if it is made at high pressure or temperature. DFT can also misrank two forms, as r²SCAN puts rutile above anatase, and hcp Co above bcc.", "The gap in r²SCAN is typically 20 to 30% too narrow, by our tests."], "caution": "Some of these results are doubtful; see the notes after them.", "values": {"host_band_gap_eV": 1.98, "stable_charges": [3, 2, -1], "transition_levels": [{"charges": "+3/+2", "above_valence_band_eV": 0.47, "below_conduction_band_eV": 1.51}, {"charges": "+2/-1", "above_valence_band_eV": 1.11, "below_conduction_band_eV": 0.87}]}, "structure": {"cell": {"a": 4.008, "c": 20.714}, "sites": [["Ba", "6c", 0, 0, 0.2609], ["N", "3a", 0, 0, 0], ["H", "3b", 0, 0, 0.5]], "relaxed_in": "r²SCAN", "starting_structure": "a measured one from the Crystallography Open Database"}, "ground_state": {"method": "r²SCAN", "program": "our DFT code", "energy_above_hull_meV_per_atom": 13, "magnetic_order": "none"}, "notes_on_the_results": {"notes": ["VASP then ran HSE06 on five of the defect's structures and on the perfect cell, with the atoms held. Those are the states that were stable in r²SCAN or might become so, and the hybrid hasn't tested any other charge. The valence-band top is the perfect cell's highest level, moved by r²SCAN's step from its k-point to the true top, and the gap of 2.0 eV is HSE06's by our DFT code.", "As the Fermi level rises through the gap, the defect's charge goes from +3 to +2, then −1. (+3/+2) lies 0.47 eV above the valence-band top and 1.51 eV below the conduction-band bottom. (+2/−1) lies 1.11 eV above the valence-band top and 0.87 eV below the conduction-band bottom. It takes more than one electron at once (negative U), and there the charge +1 lies 0.13 eV higher and 0 lies 0.38 eV higher.", "Counting from the valence-band top, the study from r²SCAN's energies, in the same gap, has (+3/+2) at 0.47 eV; (+2/−1) at 1.04 eV.", "At a charge of −1, it has 3 H at 2.90 Å and 3 N at 3.10 Å, where Ba had 3 N at 2.76 Å and 3 H at 3.03 Å. At a charge of +2, with one unpaired electron and 73% of the atoms' spin on two N, it has 1 N at 2.58 Å and 3 H at 2.67 to 2.94 Å, where Ba had 3 N at 2.76 Å and 3 H at 3.03 Å (of which 2 N are now 3.21 to 3.81 Å away), and lies 0.6 Å off the site, and one N atom has moved 3.5 Å off its site, and two N have formed a bond of 1.24 Å. At a charge of +3, with two unpaired electrons and 79% of the atoms' spin on two N, it has 3 N at 2.65 to 3.22 Å and 3 H at 2.67 to 2.87 Å, where Ba had 3 N at 2.76 Å and 3 H at 3.03 Å, and lies 0.7 Å off the site, and one N atom has moved 2.7 Å off its site, and two N have formed a bond of 1.25 Å.", "In r²SCAN another spin lay about as low at a charge of +3. The hybrid wasn't run with that spin, so such a charge may be more stable than it seems here.", "The remaining notes are on the crystal's structure and ground state.", "The crystal lies 13 meV per atom above another structure of this formula, one from OQMD in space group P-3m1."], "on_the_method": {"known_error": "Only two deep acceptors' levels were checked, which were 0.06 and 0.13 eV deeper than measured."}}, "run_times": {"this_property": ["Our DFT code, r²SCAN single point, 2 runs (4 atoms): 6 s (108 k-points) and 7 s (400 k-points) on 4 vCPUs (AMD EPYC).", "Our DFT code, HSE06 single point with band energies (4 atoms, 196 k-points, bands at 5 k-points): 43 s on 16 vCPUs (AMD EPYC).", "Our DFT code, r²SCAN single point with band energies (4 atoms, 196 k-points, bands at 4 k-points): 6 s on 4 vCPUs (AMD EPYC).", "Our DFT code, r²SCAN DFPT Γ-point phonons, permittivity and Born charges with their ground state (4 atoms, 196 k-points, further k-points of its own for the field's response): 27 s on 4 vCPUs (AMD EPYC).", "Our DFT code, r²SCAN DFPT Γ-point phonons with their ground state (4 atoms, 784 k-points): 12 s on 16 vCPUs (AMD EPYC).", "pydefect, finite-size charge corrections, 26 runs: 2 to 3 s each on 4 vCPUs (AMD EPYC), summing to 59 s.", "Its runs, timed or not, include those on the perfect crystal, and the semilocal search for the defect's structures."]}}